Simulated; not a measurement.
{"formula": "YFeF6", "space_group": "Fm-3m", "property": "dielectric response", "method": {"name": "r²SCAN+U (U = 2.5 eV on Fe) finite displacements for the vibrations and the Born charges, by forces and Berry phases, and HSE06 perturbation theory for the electronic permittivity, at 0 K, in its magnetic order and averaged over that order's domains", "program": "dft", "known_error": "In our tests of this method on magnetic insulators in which HSE06 gave a value, most of them with a U, the electronic permittivity was typically 5% from the measured one (12 crystals, whose mean errors reached 10%), and the static one typically 7% (15, many measured at room temperature, whose mean errors reached 21%)."}, "notes": ["Perturbation theory here doesn't take r²SCAN with spin, so the electronic permittivity is HSE06's, on the same structure.", "The indices and the reflectance, at normal incidence, hold well below the gap and above the vibrations, and the polarisability is by Clausius and Mossotti's relation.", "Tensors have x along a and y in the plane of a and b, and a Born tensor is that of the atom at its site's listed position, with a row for each direction of the field.", "The listed frequencies are harmonic, at Γ and transverse, with each degenerate set given once, and a negative one is imaginary. Stability away from Γ wasn't calculated.", "The remaining notes are on the crystal's structure and ground state.", "In our tests on five chlorides and bromides, the gap in r²SCAN with a U was up to 1.5 eV too narrow. We have tested no fluoride, whose gap may be several eV too narrow.", "r²SCAN+U can choose the wrong magnetic order, or give one to a crystal that really has none."], "caution": "Some of these results are doubtful; see the notes after them.", "values": {"static_permittivity": 6.57, "electronic_permittivity": 2.04, "ionic_permittivity": 4.53, "refractive_index": 1.43, "principal_refractive_indices": [1.429, 1.429, 1.429], "birefringence": 0.0, "reflectance_below_the_gap": 0.031, "electronic_polarisability_Å3_per_formula_unit": 8.54, "static_permittivity_tensor": [[6.57, 0, 0], [0, 6.57, 0], [0, 0, 6.57]], "electronic_permittivity_tensor": [[2.04, 0, 0], [0, 2.04, 0], [0, 0, 2.04]], "born_charges_e": [{"site": "Y", "mean": 3.95}, {"site": "Fe", "mean": 3.58}, {"site": "F", "mean": -1.25, "tensor": [[-2.47, 0, 0], [0, -0.65, 0], [0, 0, -0.65]]}], "infrared_active_frequencies_cm-1": [177, 315, 477], "permittivity_that_each_adds": [3.2, 0.0, 1.32], "other_optical_frequencies_cm-1": [-24, 134, 239, 448, 635], "highest_polar_longitudinal_frequency_cm-1": 631}, "structure": {"cell": {"a": 8.215}, "sites": [["Y", "4a", 0, 0, 0], ["Fe", "4b", 0.5, 0.5, 0.5], ["F", "24e", 0.2644, 0, 0]], "relaxed_in": "r²SCAN+U (U = 2.5 eV on Fe)", "starting_structure": "a calculated one from the Alexandria database"}, "ground_state": {"method": "r²SCAN+U", "program": "dft", "energy_above_hull_meV_per_atom": 59, "magnetic_order": "antiferromagnetic"}, "notes_on_the_results": {"notes": ["Of the 4.53 that the ions add to the mean permittivity, 3.20 comes from the vibration at 177 cm⁻¹ (kinetic energy 64% F and 33% Y) and 1.32 from that at 477 cm⁻¹ (83% F and 15% Fe).", "The lowest optical vibration's kinetic energy is 100% F, and the highest one's 100% F.", "The lowest frequency is too near zero to tell whether the crystal would distort, since for such a vibration a real one under 29 cm⁻¹ can't be told from an imaginary one.", "The structure's symmetry forbids piezoelectricity.", "For comparison, the crystal was relaxed again and calculated wholly in PBEsol, with a U of 3.5 eV on Fe. Its volume there is 0.5% smaller. Its gap on the k-mesh is then 3.52 eV. That gives a mean electronic permittivity of 2.29 and a static one of 7.49, with the lowest vibration at 8 cm⁻¹. That relaxation, and any run in PBEsol with phonons or Berry phases, count in this record's times, but not in its values."]}, "run_times": {"this_property": ["r²SCAN+U finite-difference Γ-point phonons with their ground state (16 atoms, 32 k-points, spin-polarised): 68 s on 16 vCPUs (AMD EPYC).", "r²SCAN+U single point with Berry-phase polarisation (16 atoms, 4×4×4 k-mesh, spin-polarised): 21 s on 4 vCPUs (AMD EPYC).", "r²SCAN+U single point with Berry-phase polarisation, 6 runs (16 atoms, 4×4×4 k-mesh, spin-polarised): 13 to 22 s each on 16 vCPUs (AMD EPYC), summing to 98 s.", "HSE06 single point (16 atoms, 16 k-points, spin-polarised): 26 s on 16 vCPUs (AMD EPYC).", "HSE06 DFPT permittivity and Born charges with their ground state (16 atoms, 16 k-points, further k-points of its own for the field's response, spin-polarised): 2.0 min on 32 vCPUs (AMD EPYC).", "PBEsol+U single point, 2 runs (16 atoms, spin-polarised): 9 s (32 k-points) and 21 s (196 k-points) on 4 vCPUs (AMD EPYC).", "PBEsol+U relaxation (16 atoms, 32 k-points, spin-polarised, 5 steps): 18 s on 4 vCPUs (AMD EPYC).", "PBEsol+U single point with band energies, 2 runs (16 atoms, 196 k-points, spin-polarised): 11 s (bands at 40 k-points) and 12 s (bands at 32 k-points) on 16 vCPUs (AMD EPYC).", "PBEsol+U DFPT Γ-point phonons, permittivity and Born charges with their ground state (16 atoms, 32 k-points, further k-points of its own for the field's response, spin-polarised): 43 s on 16 vCPUs (AMD EPYC).", "Together these used 2.3 vCPU-hours."]}}